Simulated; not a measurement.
{"defect": "a dangling bond on O, backed by one Si", "place": "1.5 Å into the amorphous SiO₂ from interface 1, monolayer MoS₂ under amorphous SiO₂", "stack": "amorphous SiO₂ on monolayer MoS₂", "series": ["the dangling bonds of one stack, in a stack of amorphous SiO₂ on monolayer MoS₂"], "model": "The clean cell has 183 atoms and is 12.7 × 11.0 Å in the plane. It repeats 6 Å of monolayer MoS₂ and 16 Å of amorphous SiO₂, with no vacuum. The periodic stack alternates unstrained monolayer MoS₂ with amorphous SiO₂, whose outermost O atoms are 14 Å apart, across van der Waals gaps. The oxide's faces have 2.9 hydroxyl groups per nm². The oxide was melted and quenched alone, between flat walls, on the learned potential NEP89, and then annealed on the learned potential PET-MAD, while a restraint kept the film from polarising along the normal. This one was chosen from 8 that r²SCAN+rVV10 relaxed, by their energies, gaps, built-in fields and odd coordinations. r²SCAN+rVV10 aged it by keeping whichever of 84 local disturbances lowered it, and relaxed its atoms and its period. It is one model of many possible local structures.", "method": "Plane-wave PAW DFT in our DFT code, with waves that fade out about a cutoff of 510 eV and end at 561, the one k-point (¼, ¼, ¼) and 0.01 eV of Gaussian smearing. The meta-GGA r²SCAN and the screened hybrid HSE06 each relaxed all the atoms, at a fixed lattice. In this stack r²SCAN has rVV10 and HSE06 has D3(BJ), and the others have no dispersion. In the model that corrects for periodic images, the sheet has its bulk crystal's permittivities over one layer's spacing, and a further 0.6 Å of vacuum, with smoothed edges, parts it from the insulator on each side. That width was fitted to the far atoms' potentials in 58 charged states of such stacks with glasses, and in five with h-BN. The learned potential PET-MAD, which knows no charge, relaxed 10 starts near this site and proposed 3 forms. Rough neutral single points, and then the relaxed states' orbitals, suggested which charges could be stable with the Fermi level between about -1.6 and 3.7 eV on HSE06's scale below. No charge past ±4 was tried, nor past ±2 in a cell that differs from the clean one only by an O atom or an added H. r²SCAN relaxed the likeliest forms, and some that were built by rule, with the charge 0 or −1. For the bare neutral, HSE06 also had three starts with the O pushed 0.45 Å aside. HSE06 relaxed the lowest of them and further starts, with the charge 0 or −1. Each charge's lowest state was then solved again, in every functional, with a free spin and a search for lower electronic states. A charge counts only if it stays at the defect. Its periodic images are removed by this study's own solution of Komsa and Pasquarello's model, with a Gaussian charge and a fitted dipole between layers of calculated permittivity, lined up at the far atoms. As a check, HSE06 relaxed each state again in a cell of twice the area, without that search. A layer's band edges are calculated apart, in the same functional on a k-mesh, and lined up by the potential at its inner atoms. They are the bulk material's, and lack a thin layer's confinement, though a monolayer's are those of the lone sheet. A crystal's have r²SCAN's shift from spin–orbit coupling, which nothing else has, and a glass's lie in the tails of its bands. No energy has vibrations or temperature.", "known_errors": "Against 10 measured levels of dangling bonds at Si and SiC under SiO₂, HSE06 was 0.58 eV off on average (28% of the gap). That failed our check, as it did no better between like cases than predicting no change. On Si its +1/0 levels were on average 0.31 eV too low (28%), and its 0/−1 levels 0.13 eV too high (12%). On SiC those of a C adatom over a second-layer C, which may not be the measured centre, were 2.01 eV too high (62%). Against 46 measured levels of main-group defects in bulk crystals, placed in the middle of such stacks' channels, HSE06 gave a value for 43, and was 0.13 eV off on average (7% of the gap). That missed our marks, but beat predicting no change between like cases. Against 24 measured levels of transition metals placed likewise, HSE06 was 0.18 eV off on average (13% of the gap). That passed our check. Against 9 measured levels in insulators, which are less surely assigned, HSE06 gave a value for 7, and was 0.54 eV off on average (8% of the insulator's calculated gap), mostly too low. That missed our marks, but beat predicting no change between like cases. Against 36 measured valence offsets at insulators, HSE06 was 0.73 eV off on average (36% of their size), mostly too low. That missed our marks, but beat predicting no change between like cases. HSE06's isotropic hyperfine couplings were a median of 22% from 9 measured ones. That missed our marks, but beat predicting no change between like cases. This stack's HSE06 barrier for holes from MoS₂ into amorphous SiO₂, as a mean over its interfaces, is 1.17 eV (30%) under one laboratory's measurement. A 4×4 k-mesh moved r²SCAN's formation energies of seven defects by up to 0.03 eV (about 1%) in a stack on Si that is 12 Å wide, and a Si vacancy's by 0.18 eV (about 5%) in one of 11 Å. The search for forms had one round unless the method says two, and it can miss a lower one, above all in a glass. After one round, a harder search put some charge over 0.1 eV lower in r²SCAN in 18 of 70 random defects, by 0.55 eV on average (19% of those formation energies) and up to 1.3. After two, a third round did so in 8 of 50 others, by 0.47 eV on average (23% of those formation energies) and up to 1.0. A state with fewer than two unpaired electrons had our DFT code's light search for lower electronic states, and its standard one lowered none of 180 such states. In 139 defects, VASP's r²SCAN levels on the same structures differed by 0.02 eV on average (0.8% of the first layer's HSE06 gap).", "notes": ["It was made by taking an H atom off, so its formation energy counts from the passivated site.", "None of the other charges that were tried gave HSE06 a deep level in that range. This cell can't show a shallow level.", "The defect may have further levels in its own layer's wider gap, since a charge whose orbital lies in the bands of monolayer MoS₂ can't be kept on it here."], "conventions": "Edges, levels and orbitals count from each functional's own valence edge of monolayer MoS₂, where that layer comes nearest to the defect. A formation energy has the Fermi level there, and exchanges atoms with H₂ molecules. Atoms keep their numbers in the clean stack. The near atoms' places count from the defect's centre, with z across the layers. Each is at its periodic image nearest that, so a bond may cross the cell's edge. An IAO charge is an atom's charge in our DFT code's intrinsic atomic orbitals.", "the_site_in_the_clean_stack_in_HSE06": {"atoms": [{"atom": "H177", "bonds_angstrom": ["O 0.959"], "iao_charge": 0.42}, {"atom": "O93", "bonds_angstrom": ["H 0.959", "Si 1.634"], "bond_angles_degrees": [117.0], "iao_charge": -0.85}]}, "band_edges_eV": {"HSE06": {"monolayer MoS₂": {"valence": 0.0, "conduction": 2.12}, "amorphous SiO₂": {"valence": -2.71, "conduction": 4.76}}, "HISS": {"monolayer MoS₂": {"valence": 0.0, "conduction": 2.14}, "amorphous SiO₂": {"valence": -3.34, "conduction": 5.21}}, "TASK": {"monolayer MoS₂": {"valence": 0.0, "conduction": 1.76}, "amorphous SiO₂": {"valence": -2.32, "conduction": 6.17}}, "r²SCAN": {"monolayer MoS₂": {"valence": 0.0, "conduction": 1.73}, "amorphous SiO₂": {"valence": -2.07, "conduction": 4.17}}}, "lowest held charges as the Fermi level rises through the gap of monolayer MoS₂": {"HSE06": ["−1"], "HISS": ["−1"], "TASK": ["−1"], "r²SCAN": ["−1"]}, "charge_states": [{"charge": "−1", "formation_energy_eV": {"HSE06": 3.21, "HISS": 3.45, "r²SCAN": 2.79}, "in_HSE06": {"net_spin_moment_mu_B": 0, "atoms": [{"atom": "O93", "bonds_angstrom": {"H179": 1.381, "Si60": 1.55}, "bond_angles_degrees": [133.5], "iao_charge": -0.98, "iao_charge_in_the_clean_stack": -0.85}], "new_bonds_angstrom": {"O93–H179": 1.38}, "largest_move_of_a_host_atom_angstrom": {"within 5 Å": 0.31, "beyond": 0.3}, "localised_orbitals": [{"eV": -0.39, "spin": "both", "filling": 1.0, "share_on_the_near_atoms": 0.44, "largest_shares": {"O93": 0.28, "O95": 0.04}}, {"eV": -0.35, "spin": "both", "filling": 1.0, "share_on_the_near_atoms": 0.81, "largest_shares": {"O93": 0.6}}], "included_correction_for_periodic_images_eV": 0.19, "near_atoms_angstrom": {"O93": [0.0, 0.0, 0.0], "H179": [-0.68, 1.2, 0.01], "Si60": [-0.11, -1.3, 0.84], "O95": [-1.24, 2.12, 0.01], "O152": [-1.58, -1.46, 1.59], "O124": [0.02, -2.71, -0.02], "O156": [1.07, -1.5, 1.98], "S43": [-0.55, -1.28, -2.98], "S15": [1.03, 1.47, -2.97], "O126": [-3.02, 0.78, 1.52], "Si87": [-2.47, 2.22, 0.99], "Si83": [-2.89, -0.69, 2.12], "S46": [-2.14, 1.47, -2.98], "Si56": [2.34, -1.79, 2.9], "S13": [2.62, -1.28, -2.97], "Si75": [0.7, -4.09, 0.38], "O138": [-0.39, -0.8, 4.3]}}, "change of HSE06's formation energy in a cell of twice the area, eV": 0.05}], "charges_tried_and_not_held": {"HSE06": {"0": "a hole lay in the stack's own filled states, wholly or in part"}, "r²SCAN": {"0": "a hole lay in the stack's own filled states, wholly or in part"}}, "agreement_of_the_functionals": {"formation_energies_of_one_sign": "1 of 1"}, "run_times": ["r²SCAN relaxation in our DFT code, 5 runs (182 to 183 atoms): 63 to 586 s each on 16 vCPUs (AMD EPYC, Intel Xeon).", "search of the defect's forms with the learned potential PET-MAD (182 atoms): 161 s on 16 vCPUs (AMD EPYC).", "r²SCAN single point with a search for lower states in our DFT code, 2 runs (182 to 183 atoms): 199 to 253 s each on 16 vCPUs (AMD EPYC).", "r²SCAN rough single points on the proposed forms in our DFT code (182 atoms): 71 s on 16 vCPUs (Intel Xeon).", "HSE06 relaxation in our DFT code, 4 runs (182 to 183 atoms): 396 to 2,466 s each on 16 vCPUs (AMD EPYC).", "HSE06 single point with a search for lower states in our DFT code (183 atoms): 909 s on 16 vCPUs (AMD EPYC).", "HSE06 single point with a search for lower states in our DFT code (182 atoms): 33 s on one H200.", "HSE06 relaxation in our DFT code, 3 runs (182 atoms): 82 to 126 s each on one H100.", "HISS single point with a search for lower states in our DFT code (182 atoms): 55 s on one H200.", "HISS single point with a search for lower states in our DFT code (183 atoms): 1,029 s on 16 vCPUs (AMD EPYC).", "TASK single point with a search for lower states in our DFT code, 2 runs (182 to 183 atoms): 193 to 486 s each on 16 vCPUs (AMD EPYC, Intel Xeon).", "HSE06 relaxation in our DFT code, 2 runs (365 to 366 atoms): 38 to 61 s each on one H200."]}